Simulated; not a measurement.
{"formula": "CaVO3", "space_group": "C2/m", "property": "surface energy and work function", "of": {"face": "(1 1 0)", "terminations": ["O, with V at 0.79 Å beneath it as cut", "Ca, with 2 O at 0.13 Å beneath it as cut"]}, "method": {"name": "r²SCAN on a slab", "program": "dft", "known_error": "In our r²SCAN tests on four faces of Fe and Ni, work functions were 0.25 to 1.0 eV too low, and Fe's mean surface energy matched measurement; other magnets' are untested."}, "notes": ["The slab was started in the crystal's magnetic order, and no other was tried at the face.", "The surface stress is rough: in our test on one face of a metal, it went from 0.8 to 1.9 N/m with the mesh and the thickness.", "The moments are sizes, for each element's outermost atoms, however deep those lie. Each is within a sphere whose radius is about 0.4 of its atom's shortest bond, so a change in that bond at the face changes the value by that alone.", "The cut breaks 28.5 Ca–O (2.34 to 2.89 Å) and 12.2 V–O (1.89 to 1.91 Å) bonds per nm², for the two new faces together.", "The slab's two sides differ, so its energy and stress are their means, and any pair of numbers is in the order of the terminations.", "The slab's atoms weren't shaken in DFT, so any distortion that orders the orbitals at the face may have been missed. In our tests with a U on six faces whose ions have a choice of orbitals, shaking lowered two surface energies, by 12 and 23%.", "The slab is bare and stoichiometric. A learned potential (PET-OMat) chose its cut and starting positions, from which r²SCAN relaxed it, with its middle held. A reconstruction may have been missed, and no other thickness was tried.", "The remaining notes are on the crystal's structure and ground state.", "Without a U, r²SCAN can turn an insulating oxide or halide with moments into a metal.", "r²SCAN can give a metal moments that are too large, or that the real one lacks, and can choose the wrong order."], "caution": "Some of these results are doubtful; see the notes after them.", "values": {"mean_surface_energy_J_per_m2": 1.24, "work_function_eV": [5.97, 2.79], "mean_tensile_surface_stress_averaged_over_directions_N_per_m": -2.2, "outer_atoms_move_out_from_slab_middle_A": [{"O": 0.48}, {"Ca": -0.09}], "moment_within_spheres_of_topmost_atoms_μB": [{"V": 0.09}, {"V": 0.28}], "their_moment_within_spheres_in_the_crystal_μB": [{"V": 0.8}, {"V": 0.82}]}, "structure": {"cell": {"a": 7.541, "b": 7.474, "c": 5.333, "beta": 134.71}, "sites": [["Ca", "4i", 0.2419, 0, 0.4929], ["V", "4e", 0.25, 0.25, 0], ["O", "4g", 0, 0.21, 0], ["O", "4h", 0, 0.214, 0.5], ["O", "4i", 0.3212, 0, 0.0666]], "relaxed_in": "r²SCAN", "starting_structure": "a calculated one from the Alexandria database", "slab": {"atoms": 30, "thickness_A": 13.1, "surface_cell": {"a": 5.31, "b": 5.33, "gamma": 119.8}}}, "ground_state": {"method": "r²SCAN", "program": "dft", "energy_above_hull_meV_per_atom": 7, "magnetic_order": "ferromagnetic"}, "notes_on_the_results": {"notes": ["Relaxing moves O atoms by up to 1.4 Å, so the values are of a face that has rearranged, and may no longer end as it was cut.", "In r²SCAN+U (U = 1 eV on V) the crystal has a gap of 0.21 eV. Here it's relaxed and cut without the U, which our slabs keep only for closed shells, or for magnets with a clear gap. The slab's d or f electrons may still have settled in other orbitals than the crystal's, which isn't checked directly.", "Another cut of this face gives 1.37 J/m², as the mean of its two sides.", "Another cut of this face gives 1.28 J/m², as the mean of its two sides.", "The remaining notes are on the crystal's structure and ground state.", "The crystal's structure is within 0.1 Å of space group Imma.", "The crystal's relaxation began in space group P-1 with 10 atoms in the primitive cell, and ended within 0.03 Å of the higher symmetry of space group C2/m.", "The crystal lies 7 meV per atom above another structure of this formula, one from the Materials Project in space group Pnma."]}, "run_times": {"this_property": ["The learned potential PET-OMat, first guess at the structure, which DFT may not use (10 atoms): 8 s on 4 vCPUs (AMD EPYC).", "The learned potential PET-OMat, screening and relaxations of candidate slabs, 3 runs (at most 96 atoms): from 3.1 min (1 face) to 4.5 min (12 faces) on 16 vCPUs (AMD EPYC), summing to 12 min.", "r²SCAN relaxation in a fixed cell, 6 runs (spin-polarised, cell with vacuum): from 2.6 min (30 atoms, 49 k-points, 9 steps) to 7.8 min (60 atoms, 28 k-points, 13 steps) on 16 vCPUs (AMD EPYC), summing to 33 min.", "r²SCAN single point, 11 runs (spin-polarised): from 64 s (10 atoms, 1,815 k-points) to 8.3 min (60 atoms, 66 k-points, cell with vacuum) on 16 vCPUs (AMD EPYC), summing to 41 min.", "Together these used 23 vCPU-hours.", "These runs were for 6 cuts of its faces together."]}}